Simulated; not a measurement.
{"series": "On α-PdCl₂(110), one Pd atom takes one H after another", "what_changes": "their number", "about": "These values are gathered from the members' own records, and the series may have further members that aren't given here. A pair of members is compared in the methods that have both. The methods disagree on it if two put it in opposite orders, each by more than any stated margin, and it's otherwise too close to tell if one is within that margin. Signs are counted likewise. A percentage is null where the mean size is within the margin. Agreement between methods doesn't show that they're right.", "quantities": [{"quantity": "the energy to take up the last ligand from its acid, in eV", "methods_and_checks": ["A model of a step in thermal atomic layer etching. Materials and reagents are varied systematically, so this pair needn't be a known or workable etch. Each value is the energy of its equation's right side less the left, so a large positive one is a very unfavourable step. What isn't in square brackets is a gas. Each gas is the one written molecule, though some would condense or form dimers, as those of Al and Ga do strongly. Plane-wave PAW DFT, with no zero-point terms. Learned potentials proposed the structures, r²SCAN+rVV10 converged them, and any other method is a single point on those. RPBE has no dispersion term, so can put a state that dispersion binds, as it does a large adsorbed molecule, far too high. This sort missed our check against the temperatures at which chlorosilanes and TiCl₄ begin to etch fluoride powders, which tests only an order. Over 17 cases, the energy of an atom's whole removal from one flat face in r²SCAN+rVV10 put 28 of 38 like pairs (74%) in the measured order, where the mark was 75% and chance gives 50%. Those cases rest on seven slabs, and no other ligand or sort of surface was tested. With two or more ligands on the atom, one search alone can miss a far lower form. "], "members": [{"member": "1", "note": "[surface] + H₂ → [Pd with 1 H] + HCl.", "r²SCAN+rVV10": 0.94, "HSE06-D3(BJ)": 0.91, "rev-vdW-DF2": 0.79, "RPBE": 0.26}, {"member": "2", "note": "[Pd with 1 H] + H₂ → [Pd with 2 H] + HCl. By a learned potential, the surface with 2 H on its Pd atom and 2 Cl fewer is metastable by about 0.3 eV.", "r²SCAN+rVV10": 0.95, "HSE06-D3(BJ)": 0.97, "rev-vdW-DF2": 0.78, "RPBE": 0.32}], "agreement": {"margin": 0.03, "all methods but RPBE": {"on_each_member's_sign": {"agree": 2, "disagree": 0}, "on_each_pair's_order": {"agree": 0, "disagree": 0, "too_close_to_tell": 1}}, "all methods": {"on_each_member's_sign": {"agree": 2, "disagree": 0}, "on_each_pair's_order": {"agree": 0, "disagree": 0, "too_close_to_tell": 1}}, "HSE06-D3(BJ) against r²SCAN+rVV10": {"on_each_member's_sign": {"agree": 2, "disagree": 0}, "on_each_pair's_order": {"agree": 0, "disagree": 0, "too_close_to_tell": 1}, "mean_difference": -0.005, "mean_absolute_difference_as_percent_of_the_mean_size": 2.6, "mean_absolute_difference_in_changes_between_members_as_percent_of_their_mean_size": null}, "rev-vdW-DF2 against r²SCAN+rVV10": {"on_each_member's_sign": {"agree": 2, "disagree": 0}, "on_each_pair's_order": {"agree": 0, "disagree": 0, "too_close_to_tell": 1}, "mean_difference": -0.16, "mean_absolute_difference_as_percent_of_the_mean_size": 16.9, "mean_absolute_difference_in_changes_between_members_as_percent_of_their_mean_size": null}, "RPBE against r²SCAN+rVV10": {"on_each_member's_sign": {"agree": 2, "disagree": 0}, "on_each_pair's_order": {"agree": 0, "disagree": 0, "too_close_to_tell": 1}, "mean_difference": -0.655, "mean_absolute_difference_as_percent_of_the_mean_size": 69.3, "mean_absolute_difference_in_changes_between_members_as_percent_of_their_mean_size": null}}}, {"quantity": "the energy for the atom to leave with its ligands, in eV", "methods_and_checks": ["A model of a step in thermal atomic layer etching. Materials and reagents are varied systematically, so this pair needn't be a known or workable etch. Each value is the energy of its equation's right side less the left, so a large positive one is a very unfavourable step. What isn't in square brackets is a gas. Each gas is the one written molecule, though some would condense or form dimers, as those of Al and Ga do strongly. Plane-wave PAW DFT, with no zero-point terms. Learned potentials proposed the structures, r²SCAN+rVV10 converged them, and any other method is a single point on those. RPBE has no dispersion term, so can put a state that dispersion binds, as it does a large adsorbed molecule, far too high. This sort missed our check against the temperatures at which chlorosilanes and TiCl₄ begin to etch fluoride powders, which tests only an order. Over 17 cases, the energy of an atom's whole removal from one flat face in r²SCAN+rVV10 put 28 of 38 like pairs (74%) in the measured order, where the mark was 75% and chance gives 50%. Those cases rest on seven slabs, and no other ligand or sort of surface was tested. With two or more ligands on the atom, one search alone can miss a far lower form. "], "members": [{"member": "1", "note": "[Pd with 1 H] → [vacancy] + PdHCl. In r²SCAN+rVV10 the vacancy can heal by 1.3 eV.", "r²SCAN+rVV10": 4.5, "HSE06-D3(BJ)": 4.61, "rev-vdW-DF2": 3.94, "RPBE": 2.12}, {"member": "2", "note": "[Pd with 2 H] → [vacancy] + PdH₂. By a learned potential, the surface with 2 H on its Pd atom and 2 Cl fewer is metastable by about 0.3 eV. In r²SCAN+rVV10 the vacancy can heal by 1.3 eV.", "r²SCAN+rVV10": 3.82, "HSE06-D3(BJ)": 3.82, "rev-vdW-DF2": 3.41, "RPBE": 1.98}], "agreement": {"margin": 0.03, "all methods but RPBE": {"on_each_member's_sign": {"agree": 2, "disagree": 0}, "on_each_pair's_order": {"agree": 1, "disagree": 0}}, "all methods": {"on_each_member's_sign": {"agree": 2, "disagree": 0}, "on_each_pair's_order": {"agree": 1, "disagree": 0}}, "HSE06-D3(BJ) against r²SCAN+rVV10": {"on_each_member's_sign": {"agree": 2, "disagree": 0}, "on_each_pair's_order": {"agree": 1, "disagree": 0}, "mean_difference": 0.055, "mean_absolute_difference_as_percent_of_the_mean_size": 1.3, "mean_absolute_difference_in_changes_between_members_as_percent_of_their_mean_size": 16.2}, "rev-vdW-DF2 against r²SCAN+rVV10": {"on_each_member's_sign": {"agree": 2, "disagree": 0}, "on_each_pair's_order": {"agree": 1, "disagree": 0}, "mean_difference": -0.485, "mean_absolute_difference_as_percent_of_the_mean_size": 11.7, "mean_absolute_difference_in_changes_between_members_as_percent_of_their_mean_size": 22.1}, "RPBE against r²SCAN+rVV10": {"on_each_member's_sign": {"agree": 2, "disagree": 0}, "on_each_pair's_order": {"agree": 1, "disagree": 0}, "mean_difference": -2.11, "mean_absolute_difference_as_percent_of_the_mean_size": 50.7, "mean_absolute_difference_in_changes_between_members_as_percent_of_their_mean_size": 79.4}}}, {"quantity": "the energy of the whole removal from this site, in eV", "methods_and_checks": ["A model of a step in thermal atomic layer etching. Materials and reagents are varied systematically, so this pair needn't be a known or workable etch. Each value is the energy of its equation's right side less the left, so a large positive one is a very unfavourable step. What isn't in square brackets is a gas. Each gas is the one written molecule, though some would condense or form dimers, as those of Al and Ga do strongly. Plane-wave PAW DFT, with no zero-point terms. Learned potentials proposed the structures, r²SCAN+rVV10 converged them, and any other method is a single point on those. RPBE has no dispersion term, so can put a state that dispersion binds, as it does a large adsorbed molecule, far too high. This sort missed our check against the temperatures at which chlorosilanes and TiCl₄ begin to etch fluoride powders, which tests only an order. Over 17 cases, the energy of an atom's whole removal from one flat face in r²SCAN+rVV10 put 28 of 38 like pairs (74%) in the measured order, where the mark was 75% and chance gives 50%. Those cases rest on seven slabs, and no other ligand or sort of surface was tested. With two or more ligands on the atom, one search alone can miss a far lower form. "], "members": [{"member": "1", "note": "[surface] + H₂ → [vacancy] + PdHCl + HCl. In r²SCAN+rVV10 the vacancy can heal by 1.3 eV.", "r²SCAN+rVV10": 5.44, "HSE06-D3(BJ)": 5.52, "rev-vdW-DF2": 4.73, "RPBE": 2.38}, {"member": "2", "note": "[surface] + 2 H₂ → [vacancy] + PdH₂ + 2 HCl. In r²SCAN+rVV10 the vacancy can heal by 1.3 eV.", "r²SCAN+rVV10": 5.7, "HSE06-D3(BJ)": 5.71, "rev-vdW-DF2": 4.98, "RPBE": 2.56}], "agreement": {"margin": 0.03, "all methods but RPBE": {"on_each_member's_sign": {"agree": 2, "disagree": 0}, "on_each_pair's_order": {"agree": 1, "disagree": 0}}, "all methods": {"on_each_member's_sign": {"agree": 2, "disagree": 0}, "on_each_pair's_order": {"agree": 1, "disagree": 0}}, "HSE06-D3(BJ) against r²SCAN+rVV10": {"on_each_member's_sign": {"agree": 2, "disagree": 0}, "on_each_pair's_order": {"agree": 1, "disagree": 0}, "mean_difference": 0.045, "mean_absolute_difference_as_percent_of_the_mean_size": 0.8, "mean_absolute_difference_in_changes_between_members_as_percent_of_their_mean_size": 26.9}, "rev-vdW-DF2 against r²SCAN+rVV10": {"on_each_member's_sign": {"agree": 2, "disagree": 0}, "on_each_pair's_order": {"agree": 1, "disagree": 0}, "mean_difference": -0.715, "mean_absolute_difference_as_percent_of_the_mean_size": 12.8, "mean_absolute_difference_in_changes_between_members_as_percent_of_their_mean_size": 3.8}, "RPBE against r²SCAN+rVV10": {"on_each_member's_sign": {"agree": 2, "disagree": 0}, "on_each_pair's_order": {"agree": 1, "disagree": 0}, "mean_difference": -3.1, "mean_absolute_difference_as_percent_of_the_mean_size": 55.7, "mean_absolute_difference_in_changes_between_members_as_percent_of_their_mean_size": 30.8}}}, {"quantity": "the energy of the whole removal from the bulk crystal, in eV", "methods_and_checks": ["A model of a step in thermal atomic layer etching. Materials and reagents are varied systematically, so this pair needn't be a known or workable etch. Each value is the energy of its equation's right side less the left, so a large positive one is a very unfavourable step. What isn't in square brackets is a gas. Each gas is the one written molecule, though some would condense or form dimers, as those of Al and Ga do strongly. Plane-wave PAW DFT, with no zero-point terms. Learned potentials proposed the structures, r²SCAN+rVV10 converged them, and any other method is a single point on those. RPBE has no dispersion term, so can put a state that dispersion binds, as it does a large adsorbed molecule, far too high. This sort missed our check against the temperatures at which chlorosilanes and TiCl₄ begin to etch fluoride powders, which tests only an order. Over 17 cases, the energy of an atom's whole removal from one flat face in r²SCAN+rVV10 put 28 of 38 like pairs (74%) in the measured order, where the mark was 75% and chance gives 50%. Those cases rest on seven slabs, and no other ligand or sort of surface was tested. With two or more ligands on the atom, one search alone can miss a far lower form. "], "members": [{"member": "1", "note": "[Pd's share of the crystal] + H₂ → PdHCl + HCl.", "r²SCAN+rVV10": 3.14, "HSE06-D3(BJ)": 2.98, "rev-vdW-DF2": 2.79, "RPBE": 1.49}, {"member": "2", "note": "[Pd's share of the crystal] + 2 H₂ → PdH₂ + 2 HCl.", "r²SCAN+rVV10": 3.41, "HSE06-D3(BJ)": 3.16, "rev-vdW-DF2": 3.05, "RPBE": 1.67}], "agreement": {"margin": 0.03, "all methods but RPBE": {"on_each_member's_sign": {"agree": 2, "disagree": 0}, "on_each_pair's_order": {"agree": 1, "disagree": 0}}, "all methods": {"on_each_member's_sign": {"agree": 2, "disagree": 0}, "on_each_pair's_order": {"agree": 1, "disagree": 0}}, "HSE06-D3(BJ) against r²SCAN+rVV10": {"on_each_member's_sign": {"agree": 2, "disagree": 0}, "on_each_pair's_order": {"agree": 1, "disagree": 0}, "mean_difference": -0.205, "mean_absolute_difference_as_percent_of_the_mean_size": 6.3, "mean_absolute_difference_in_changes_between_members_as_percent_of_their_mean_size": 33.3}, "rev-vdW-DF2 against r²SCAN+rVV10": {"on_each_member's_sign": {"agree": 2, "disagree": 0}, "on_each_pair's_order": {"agree": 1, "disagree": 0}, "mean_difference": -0.355, "mean_absolute_difference_as_percent_of_the_mean_size": 10.8, "mean_absolute_difference_in_changes_between_members_as_percent_of_their_mean_size": 3.7}, "RPBE against r²SCAN+rVV10": {"on_each_member's_sign": {"agree": 2, "disagree": 0}, "on_each_pair's_order": {"agree": 1, "disagree": 0}, "mean_difference": -1.7, "mean_absolute_difference_as_percent_of_the_mean_size": 51.8, "mean_absolute_difference_in_changes_between_members_as_percent_of_their_mean_size": 33.3}}}]}